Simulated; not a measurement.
{"formula": "TmFeO3", "space_group": "Pnma", "property": "the electronic and static permittivities, Born charges and optical vibrations at Γ", "method": {"name": "the dielectric response, starting from the crystal as relaxed in PBEsol", "program": "our DFT code", "run_in": "PBEsol", "as_run": ["Our DFT code calculated the response to a field and the vibrations at Γ by perturbation theory in PBEsol, for the relaxed crystal, in its magnetic order. The k-mesh may be coarse for the vibrations. It wasn't refined further, since a small error in their forces would change the static permittivity by under 4%."], "by_quantity": ["birefringence: PBEsol, of the electrons alone, at long wavelengths; in size", "refractive index: PBEsol, of the electrons alone, at long wavelengths"], "in_general": "Perturbation theory gives the electronic permittivity and, except in most magnets, the Born charges. Where it can't take the ground state's functional, another stands in. Harmonic vibrations give the ions' part. Against measurements, r²SCAN's electronic permittivity was typically 5% off (HSE06's 2%), at worst 31% high or 66% low, and the top frequency 3%. Across 120 crystals, r²SCAN's static permittivity was typically 4% off below 20, and 21% above. Our DFT code gives the electrons' response and force constants. A repeat uses VASP. Our own scripts take slopes where runs give only forces or Berry phases, impose symmetry and sum rules, find the modes, and apply Gonze and Lee's formulas.", "caveats": ["In our tests r²SCAN's ε∞ was 7% above measurement in GaAs, but 29% in Cu₂O, whose band edge has d states.", "Our PAW files hold the 4f electrons of Tm in the core, as those of a trivalent ion, so its 4f moments and levels are left out unless a method treats that shell by name."]}, "caution": "Some of these results are doubtful; see the notes after them.", "structure": {"cell": {"a": 5.562, "b": 7.458, "c": 5.135}, "sites": [["Tm", "4c", 0.0777, 0.25, 0.4762], ["Fe", "4a", 0, 0, 0], ["O", "4c", 0.4556, 0.25, 0.6215], ["O", "8d", 0.1913, 0.5611, 0.6887]], "relaxed_in": "PBEsol", "starting_structure": "a measured one from the Crystallography Open Database"}, "values": {"electronic_permittivity": 16.59, "static_permittivity": 58.5, "refractive_index": 4.073, "birefringence": 0.39, "lowest_optical_vibration_at_Γ_in_cm⁻¹": 60, "highest_vibration_at_Γ_without_the_longitudinal_shift_in_cm⁻¹": 560, "highest_vibration_at_Γ_with_the_longitudinal_shift_in_cm⁻¹": 564}, "notes_on_the_results": {"notes": ["Our DFT code calculated the response to a field and the vibrations at Γ by perturbation theory in PBEsol, for the relaxed crystal, in its magnetic order. The k-mesh may be coarse for the vibrations. It wasn't refined further, since a small error in their forces would change the static permittivity by under 4%.", "Electronic permittivity ε∞, with the ions held: 17.77 along a, 17.36 along b and 14.64 along c, with a mean of 16.59. Well below the gap and above the vibrations, the mean gives a refractive index of 4.073, and the birefringence is 0.390. In PBEsol, whose gaps are usually too narrow, the least direct gap is only 0.32 eV, so the index and the figures that follow from it may be too large. In our tests r²SCAN's ε∞ was 7% above measurement in GaAs, but 29% in Cu₂O, whose band edge has d states.", "Born charges in e, as means over directions: Tm +3.83 (principal values +3.54, +3.65 and +4.29), Fe +5.50 (principal values +4.97, +5.52 and +6.02), O1 −3.11 (principal values −4.09, −3.02 and −2.23), O2 −3.11 (principal values −4.21, −2.64 and −2.49).", "Static permittivity, with the ions free and the cell held: 61.0 along a, 68.6 along b and 46.0 along c, with a mean of 58.5. Of the 42.0 that the ions add to the mean, 8.59 comes from the vibration at 134 cm⁻¹ (kinetic energy 66% O and 24% Tm), 6.02 from that at 218 cm⁻¹ (66% O, 21% Fe and 12% Tm) and 5.32 from that at 205 cm⁻¹ (64% Fe and 33% O). The lowest vibration that adds 0.1 or more is at 86 cm⁻¹ (77% Tm and 20% Fe), and adds 0.19. The polar vibrations' mean frequency, weighted by what each adds and taken over inverse squares, is 185 cm⁻¹.", "Optical vibrations at Γ, without the longitudinal shift, run from 60 to 560 cm⁻¹, and number 57. The lowest one's kinetic energy is 74% Tm and 17% O, and the highest one's 100% O. With the field that a long polar wave brings, the highest frequency in any direction is 564 cm⁻¹, and that vibration's kinetic energy is 92% O."], "on_the_method": {"caveats": ["In PBEsol, whose gaps are usually too narrow, the least direct gap is only 0.32 eV, so the index and the figures that follow from it may be too large."]}}, "run_times": {"this_calculation": ["Our DFT code, PBEsol DFPT Γ-point phonons, permittivity and Born charges with their ground state (20 atoms, 200 k-points, 1,680-point k-mesh for the field's response in a reduced basis, spin-polarised): 18 min on 32 vCPUs (AMD EPYC)."]}}